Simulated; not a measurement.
{"formula": "Mg6SeS5", "space_group": "C2/m", "property": "point defect", "of": {"defect": "Al on Mg's site", "site": ["Mg", "8j", 0.245, 0.3293, 0.7475]}, "method": {"name": "HSE06 supercell at one k-point, with the atoms held where r²SCAN left them after a search in PBEsol, and corrected for its size", "program": "VASP 6.6.1, with our DFT code for the band gap and the permittivities, and pydefect 0.10.1 for the correction", "known_error": "Twenty donors' levels were 0.13 eV from measured ones on average, but the eight deeper than 0.1 eV were 0.3 off and the worst 1.2."}, "notes": ["Only the nearest neighbours are listed, so longer bonds may be left out.", "The remaining notes are on the crystal's structure and ground state.", "The gap in r²SCAN is typically 20 to 30% too narrow, by our tests."], "caution": "Some of these results are doubtful; see the notes after them.", "structure": {"cell": {"a": 6.43, "b": 11.138, "c": 6.428, "beta": 109.47}, "sites": [["Mg", "4i", 0.2568, 0, 0.7463], ["Mg", "8j", 0.245, 0.3293, 0.7475], ["Se", "2a", 0, 0, 0], ["S", "2d", 0, 0.5, 0.5], ["S", "4g", 0, 0.3336, 0], ["S", "4h", 0, 0.1667, 0.5]], "relaxed_in": "r²SCAN", "starting_structure": "a calculated one from the Alexandria database"}, "values": {"host_band_gap_eV": 3.54, "stable_charges": [1, 0, -1], "transition_levels": [{"charges": "+1/0", "above_valence_band_eV": 3.14, "below_conduction_band_eV": 0.4}, {"charges": "0/-1", "above_valence_band_eV": 3.16, "below_conduction_band_eV": 0.38}]}, "ground_state": {"method": "r²SCAN", "program": "our DFT code", "energy_above_hull_meV_per_atom": 9, "magnetic_order": "none"}, "notes_on_the_results": {"notes": ["Charges from +1 to −1 were calculated, in a supercell of 48 atoms whose images lie 9.8 Å apart. There, at one mean-value k-point, away from Γ, VASP relaxed ten defect structures with PBEsol, and then, with r²SCAN, the best at each charge that the defect held. A relaxation stops, often at its first step in the second functional, once it is predicted to gain under 4 meV more in the first or 8 meV in the second, and that gain is counted. One that runs out of steps may have up to 50 meV left. The size correction (after Kumagai and Oba) uses a static permittivity of 15.3. Of two sites it is on the one that is lowest at a charge of +1, by 0.04 eV in PBEsol. Its other charges were started only there, and on another site its levels may differ.", "VASP then ran HSE06 on three of the defect's structures and on the perfect cell, with the atoms held. Those are the states that were stable in r²SCAN or might become so, and the hybrid hasn't tested any other charge. The valence-band top is the perfect cell's highest level, moved by r²SCAN's step from its k-point to the true top, and the gap of 3.5 eV is HSE06's by our DFT code.", "As the Fermi level rises through the gap, the defect's charge goes from +1 to 0, then −1. (+1/0) lies 3.14 eV above the valence-band top and 0.40 eV below the conduction-band bottom. (0/−1) lies 3.16 eV above the valence-band top and 0.38 eV below the conduction-band bottom.", "Counting from the valence-band top, the study from r²SCAN's energies, in the same gap, has (+1/0) at 3.26 eV; (0/−1) at 3.38 eV.", "At a charge of +1, it has 5 S at 2.43 to 2.51 Å and 1 Se at 2.58 Å, where Mg had 5 S at 2.57 to 2.64 Å and 1 Se at 2.68 Å. At a charge of 0, with one unpaired electron and 53% of the atoms' spin on one Al, it has 5 S at 2.54 to 2.64 Å and 1 Se at 2.68 Å, where Mg had 5 S at 2.57 to 2.64 Å and 1 Se at 2.68 Å. At a charge of −1, it has 5 S at 2.69 to 2.76 Å and 1 Se at 2.75 Å, where Mg had 5 S at 2.57 to 2.64 Å and 1 Se at 2.68 Å.", "The charge 0 is stable by only 0.01 eV, which is within this method's error, so it may not be stable at all. HSE06 often makes so wide a gap too narrow, by a few tenths of an eV or, in the widest, by over 2 eV, so levels may lie further from one edge or both than is given, and one just inside the true gap may be missed."]}, "run_times": {"this_property": ["Our DFT code, r²SCAN single point (12 atoms, 36 k-points): 8 s on 4 vCPUs (AMD EPYC).", "Our DFT code, HSE06 single point with band energies (12 atoms, 3×3×3 k-mesh, bands at 3 k-points): 40 s on 16 vCPUs (AMD EPYC).", "Our DFT code, r²SCAN single point with band energies (12 atoms, 100 k-points, bands at 4 k-points): 9 s on 4 vCPUs (AMD EPYC).", "Our DFT code, r²SCAN DFPT Γ-point phonons, permittivity and Born charges with their ground state (12 atoms, 36 k-points, further k-points of its own for the field's response): 37 s on 16 vCPUs (AMD EPYC).", "pydefect, finite-size charge corrections, 11 runs: 1 to 3 s each on 4 vCPUs, summing to 20 s.", "Its runs, timed or not, include those on the perfect crystal, and the semilocal search for the defect's structures."]}}